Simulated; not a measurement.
{"formula": "Gd5YN6", "space_group": "C2/m", "property": "Mössbauer parameters", "of": {"nucleus": "155Gd"}, "method": {"name": "r²SCAN", "program": "dft", "known_error": "In our tests its isomer shifts missed 17 measured ones by 0.02 mm/s on average, of a range of 0.7."}, "notes": ["The parameters are for atoms at rest. Velocities are for the γ ray of 86.5 keV. The coupling is eQVzz, for the ground level's tabulated quadrupole moment Q of +1270 mb (Stone, IAEA, INDC(NDS)-0833, 2021). A site's number counts its element's sites in the structure's order.", "The isomer shift is against a source in SmPd₃, from the density at the nucleus by a straight line that is fitted to the measured shifts of 17 sites. Thirteen of those sites are in closely related silicides, and none is in an oxide. In our tests on three metals, Vzz was 0.4 to 1.6 times the measured one.", "Spin–orbit coupling is left out, which can move the gradients at and beside Gd. In our tests it moved some heavy elements' by next to nothing, and Bi's in Bi₂Se₃ by over half.", "The gradients are those of the magnetic state, whose order, uneven filling of the orbitals or slight distortion can give a site a gradient or an asymmetry that the structure's symmetry forbids.", "The remaining notes are on the crystal's structure and ground state.", "r²SCAN can choose the wrong magnetic order in a metal."], "caution": "The crystal's structure or ground state is in some doubt; see the notes after the results.", "values": {"sites": {"Gd1": {"isomer_shift_mm_per_s": 0.43, "quadrupole_coupling_mm_per_s": 0.87, "Vzz_1e21_V_per_m2": 1.97, "asymmetry": 0.72, "Vzz_axis": "towards a neighbouring N"}, "Gd2": {"isomer_shift_mm_per_s": 0.43, "quadrupole_coupling_mm_per_s": -0.5, "Vzz_1e21_V_per_m2": -1.13, "asymmetry": 0.24, "Vzz_axis": "at 14° to its shortest bond (to N)"}, "Gd3": {"isomer_shift_mm_per_s": 0.42, "quadrupole_coupling_mm_per_s": 0.27, "Vzz_1e21_V_per_m2": 0.62, "asymmetry": 0.06, "Vzz_axis": "at 54° to its shortest bond (to N)"}}, "mean_isomer_shift_mm_per_s": 0.42}, "structure": {"cell": {"a": 6.077, "b": 10.525, "c": 6.076, "beta": 109.47}, "sites": [["Gd", "2a", 0, 0, 0], ["Gd", "4g", 0, 0.3336, 0], ["Gd", "4h", 0, 0.1667, 0.5], ["Y", "2d", 0, 0.5, 0.5], ["N", "4i", 0.2519, 0, 0.7489], ["N", "8j", 0.2485, 0.3345, 0.7488]], "relaxed_in": "r²SCAN", "starting_structure": "a guess, made by putting other elements into another crystal's structure, and relaxing or resizing it with learned potentials"}, "ground_state": {"method": "r²SCAN", "program": "dft", "energy_above_hull_meV_per_atom": 2, "magnetic_order": "ferromagnetic"}, "notes_on_the_results": {"notes": ["No hyperfine field is given, since in our tests at Eu and Gd its contact part was 3 to 8 times the whole measured field.", "The remaining notes are on the crystal's structure and ground state.", "The gap depends on the magnetic order: on the k-points of the final runs in r²SCAN, an order with opposed spins at +4.9 meV per Gd has a gap of about 0.4 eV, where the given order has none.", "The ground state's bands, in r²SCAN, touch or overlap only slightly, and that functional can close a real gap."]}, "run_times": {"this_property": ["r²SCAN single point with electric field gradients, 2 runs (12 atoms, spin-polarised): 99 s (8×8×8 k-mesh) and 2.9 min (972 k-points) on 16 vCPUs (Intel Xeon)."]}}